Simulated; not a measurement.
{"formula": "V2PdGa", "space_group": "P4/mmm", "property": "relaxed structure and formation energy", "method": {"name": "r²SCAN", "program": "dft", "known_error": "On magnetic metals in our tests, it missed measured formation enthalpies by 0.08 eV per atom and volumes by 2% on average. Its competing phases and elements may have used any of our builds. Put on one zero, their energies agreed within 0.13 meV per atom in nine of ten, but about one magnetic run in fifty ended in another state."}, "notes": ["A learned potential took the relaxation's first steps, and DFT finished it. No distortion of lower symmetry was looked for, except any that an order of spins or orbitals brings, so the crystal may be unstable against one.", "The hull is built from a list of measured and predicted phases of these elements, in the same method. Most of those were relaxed by a learned potential and then loosely by DFT, which in a few left the potential's cell as it was.", "In our tests the cohesive energies of 22 transition metals missed by 0.4 eV per atom on average, and a compound carries its elements' errors in proportion.", "The states at the Fermi level are averaged over about 0.1 eV.", "The formation energy is relative to bcc V, fcc Pd (ferromagnetic in r²SCAN, unlike the real metal; the moments lower that metal by about 10 meV per Pd atom) and α-Ga.", "Our list of phases has no other structure of this formula, so none was compared.", "r²SCAN can give a metal moments that are too large, or that the real one lacks, and can choose the wrong order."], "values": {"formation_energy_eV_per_atom": -0.36, "energy_above_hull_meV_per_atom": 28, "cohesive_energy_eV_per_atom": 4.43, "band_gap_eV": 0.0, "states_at_fermi_level_per_eV_per_atom": 0.47, "unenhanced_sommerfeld_coefficient_mJ_per_K2_per_mol_of_atoms": 1.11, "density_g_per_cm3": 8.12, "volume_Å3_per_atom": 14.22, "magnetic_order": "antiferromagnetic", "kind_of_order_is_decided_in_this_method": true, "net_moment_μB_per_formula_unit": 0.0, "dimensions_of_bonding": 3, "is_polar": false, "nearest_neighbours_Å": {"Pd–Ga": 2.58, "V–V": 2.58}, "neighbours": {"V": "4 V at 2.58 Å, 4 Pd at 2.81 Å and 4 Ga at 2.81 Å [cuboctahedron]", "Pd": "4 Ga at 2.58 Å and 8 V at 2.81 Å [cuboctahedron]", "Ga": "4 Pd at 2.58 Å and 8 V at 2.81 Å [cuboctahedron]"}, "shortest_distances_of_other_pairs_Å": {"Pd–Pd": 3.65, "Ga–Ga": 3.65}, "lowest_mixture_of_other_formulas": [{"formula": "V3Ga", "space_group": "Fm-3m", "share_of_atoms": 0.538, "formation_energy_eV_per_atom": -0.278, "structure_is_from": "our own calculations"}, {"formula": "Pd2Ga", "space_group": "Pnma", "share_of_atoms": 0.346, "formation_energy_eV_per_atom": -0.645, "structure_is_from": "the Materials Project"}, {"formula": "V5Pd", "space_group": "C2/m", "share_of_atoms": 0.115, "formation_energy_eV_per_atom": -0.126, "structure_is_by_analogy": true}], "energy_above_that_mixture_meV_per_atom": 28}, "structure": {"cell": {"a": 3.654, "c": 4.26}, "sites": [["V", "2e", 0, 0.5, 0.5], ["Pd", "1a", 0, 0, 0], ["Ga", "1c", 0.5, 0.5, 0]], "relaxed_in": "r²SCAN", "before_relaxation": {"source": "a calculated one from the Alexandria database", "space_group": "P4/mmm", "cell": {"a": 3.633, "c": 4.262}, "sites": [["V", "2e", 0, 0.5, 0.5], ["Pd", "1a", 0, 0, 0], ["Ga", "1c", 0.5, 0.5, 0]]}}, "run_times": {"relaxation_and_ground_state": ["The learned potential PET-OMat, first guess at the structure, which DFT may not use (4 atoms): 14 s on 4 vCPUs (Intel Xeon).", "r²SCAN single point, 15 runs: from 5 s (4 atoms, 588 k-points, light settings) to 48 s (8 atoms, 768 k-points, spin-polarised) on 4 vCPUs (AMD EPYC), summing to 3.1 min.", "r²SCAN relaxation, 4 runs (4 atoms, spin-polarised): from 11 s (600 k-points, 6 steps) to 17 s (588 k-points, 5 steps) on 4 vCPUs (AMD EPYC), summing to 55 s.", "r²SCAN relaxation, 4 runs (spin-polarised): from 11 s (8 atoms, 384 k-points, 5 steps) to 19 s (4 atoms, 3,564 k-points, 6 steps) on 16 vCPUs (AMD EPYC), summing to 64 s.", "r²SCAN single point with band energies (8 atoms, 768 k-points, bands at 198 k-points, spin-polarised): 26 s on 16 vCPUs (Intel Xeon).", "Together these used 41 vCPU-minutes."]}}